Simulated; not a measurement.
{"formula": "HfTi2Ni2Pd2As4", "space_group": "Pm", "property": "electric field gradients and quadrupole couplings", "method": {"name": "r²SCAN", "program": "our DFT code", "known_error": "In our tests on 74 crystals, 83 quadrupole couplings of various elements lay typically 10% from the measured ones, and within 25% four times in five, though small ones can be far off."}, "notes": ["The gradients are for atoms at rest. Vzz is the tensor's principal value of largest size. A coupling is the size of eQVzz/h, for the isotope's tabulated quadrupole moment Q (Stone, IAEA, INDC(NDS)-0833, 2021). A site's number counts its element's sites in the structure's order.", "Spin–orbit coupling is left out, which can move the gradients at and beside Hf. In our tests it moved some heavy elements' by next to nothing, and Bi's in Bi₂Se₃ by over half."], "caution": "Some of these results are doubtful; see the notes after them.", "structure": {"cell": {"a": 6.364, "b": 3.791, "c": 7.304, "beta": 90.6}, "sites": [["Hf", "1a", 0, 0, 0], ["Ti", "1b", 0.0756, 0.5, 0.6126], ["Ti", "1b", 0.5637, 0.5, 0.4907], ["Ni", "1a", 0.9202, 0, 0.3645], ["Ni", "1b", 0.1605, 0.5, 0.2549], ["Pd", "1a", 0.3819, 0, 0.7416], ["Pd", "1b", 0.6832, 0.5, 0.8767], ["As", "1a", 0.2957, 0, 0.4035], ["As", "1a", 0.794, 0, 0.6621], ["As", "1b", 0.2872, 0.5, 0.9471], ["As", "1b", 0.776, 0.5, 0.2073]], "relaxed_in": "r²SCAN", "starting_structure": "a calculated one from the Open Quantum Materials Database"}, "values": {"sites": {"Hf": {"Vzz_1e21_V_per_m2": 10.9, "asymmetry": 0.62, "isotope": "177Hf", "quadrupole_coupling_size_MHz": 890, "highest_NQR_line_MHz": 183}, "Ti1": {"Vzz_1e21_V_per_m2": -1.52, "asymmetry": 0.27, "isotope": "49Ti", "quadrupole_coupling_size_MHz": 9.08, "highest_NQR_line_MHz": 1.93}, "Ti2": {"Vzz_1e21_V_per_m2": -2.46, "asymmetry": 0.31, "isotope": "49Ti", "quadrupole_coupling_size_MHz": 14.7, "highest_NQR_line_MHz": 3.12}, "Ni1": {"Vzz_1e21_V_per_m2": 2.74, "asymmetry": 0.24, "isotope": "61Ni", "quadrupole_coupling_size_MHz": 10.7, "highest_NQR_line_MHz": 5.41}, "Ni2": {"Vzz_1e21_V_per_m2": -1.51, "asymmetry": 0.8, "isotope": "61Ni", "quadrupole_coupling_size_MHz": 5.93, "highest_NQR_line_MHz": 3.27}, "Pd1": {"Vzz_1e21_V_per_m2": null}, "Pd2": {"Vzz_1e21_V_per_m2": null}, "As1": {"Vzz_1e21_V_per_m2": 9.8, "asymmetry": 0.19, "Vzz_axis": "towards a neighbouring Pd", "isotope": "75As", "quadrupole_coupling_size_MHz": 73.7, "highest_NQR_line_MHz": 37.1}, "As2": {"Vzz_1e21_V_per_m2": 5.31, "asymmetry": 0.74, "Vzz_axis": "at 25° to its shortest bond (to Ni)", "isotope": "75As", "quadrupole_coupling_size_MHz": 39.9, "highest_NQR_line_MHz": 21.7}, "As3": {"Vzz_1e21_V_per_m2": -4.46, "asymmetry": 0.56, "Vzz_axis": "along b", "isotope": "75As", "quadrupole_coupling_size_MHz": 33.6, "highest_NQR_line_MHz": 17.6}, "As4": {"Vzz_1e21_V_per_m2": -11.1, "asymmetry": 0.96, "Vzz_axis": "towards a neighbouring Ti", "isotope": "75As", "quadrupole_coupling_size_MHz": 83.6, "highest_NQR_line_MHz": 47.7}}}, "ground_state": {"method": "r²SCAN", "program": "our DFT code", "energy_above_hull_meV_per_atom": 7, "magnetic_order": "none"}, "notes_on_the_results": {"notes": ["In 10²¹ V/m², Vzz comes out as +2.19 (asymmetry 0.14) at Pd1 and −4.0 (asymmetry 0.59) at Pd2. That isn't given as a value, since it's what is left of large parts that cancel, on which our codes have disagreed.", "By Löwdin's projections, As1's p orbital along the axis of Vzz holds 1.23 electrons, and the two across it 1.33 each on average; As2's p orbital along the axis of Vzz holds 1.30 electrons, and the two across it 1.33 each on average; As4's p orbital along the axis of Vzz holds 1.34 electrons, and the two across it 1.25 each on average. These counts move charge from anions to cations, so they compare only between sites with like neighbours, and to about 0.03 electron. In our tests an imbalance of under 0.2 electron followed the gradient poorly.", "The gradient at Ni1 and Ni2 is less sure than the known error says. In our repeats of gradients over 0.3 × 10²¹ V/m² that passed our other checks, our DFT code's and VASP's sizes differed by over a quarter at 17 of 48 sites of Ni and 12 of 44 of Ir, against 4% of all others.", "At Hf, Ti1, Ti2, Ni1 and Ni2, a coarser mesh of k-points may change the gradient by up to a quarter, or by 0.04 × 10²¹ V/m² where it is small.", "Where the asymmetry is near 1, Vzz's sign and axis say little.", "The remaining notes are on the crystal's structure and ground state.", "The ground state's bands, in r²SCAN, touch or overlap only slightly, and that functional can close a real gap."]}, "run_times": {"this_property": ["Our DFT code, r²SCAN single point with electric field gradients, 2 runs (11 atoms): 26 s (500 k-points) and 44 s (1,008 k-points) on 16 vCPUs (AMD EPYC).", "Our DFT code, r²SCAN single point (11 atoms, 500 k-points): 34 s on 16 vCPUs (AMD EPYC).", "Together these used 28 vCPU-minutes."]}}